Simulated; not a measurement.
{"formula": "Mg3IrPt2In3", "space_group": "P-62m", "property": "Mössbauer parameters", "of": {"nucleus": "193Ir"}, "method": {"name": "r²SCAN", "program": "dft", "known_error": "These runs use's own PAW data, which differ from the ground state's."}, "notes": ["Spin–orbit coupling is left out, which can move the gradients at and beside Ir, Pt and In. In our tests it moved some heavy elements' by next to nothing, and Bi's in Bi₂Se₃ by over half."], "values": {"sites": {"Ir": {"isomer_shift_mm_per_s": -0.46, "quadrupole_splitting_mm_per_s": 3.12, "Vzz_1e21_V_per_m2": 20.2, "asymmetry": 0, "Vzz_axis": "along c"}}}, "structure": {"cell": {"a": 7.598, "c": 3.324}, "sites": [["Mg", "3f", 0.3866, 0, 0], ["Ir", "1a", 0, 0, 0], ["Pt", "2d", "1/3", "2/3", 0.5], ["In", "3g", 0.7178, 0, 0.5]], "relaxed_in": "r²SCAN", "starting_structure": "a calculated one from the Alexandria database"}, "ground_state": {"method": "r²SCAN", "program": "dft", "energy_above_hull_meV_per_atom": 57, "magnetic_order": "none"}, "notes_on_the_results": {"notes": ["The parameters are for atoms at rest. Velocities are for the γ ray of 73 keV. The splitting has the sign of eQVzz, for the ground level's tabulated quadrupole moment Q of +751 mb (Stone, IAEA, INDC(NDS)-0833, 2021).", "By Löwdin's projections in the DFT code, Ir's d orbitals hold 8.34 electrons, and dxy + dx²−y² − (dxz + dyz)/2 − dz² is +0.19, with z along the axis of Vzz. These counts move charge from anions to cations, so they compare only between sites with like neighbours, and to about 0.03 electron. A positive imbalance makes Vzz more positive, but uneven p orbitals, which aren't counted, often outweigh it.", "The isomer shift is against Ir metal, from the density at the nucleus by a straight line that is fitted to the measured shifts of 7 sites. So few sites make the known error itself unsure, and five of them are complex ions, which we calculated in salts of our own choice."]}, "run_times": {"this_property": ["r²SCAN single point with electric field gradients (9 atoms, 3,025 k-points): 56 s on 4 vCPUs (Intel Xeon).", "r²SCAN single point with electric field gradients on a coarser k-mesh as a check (9 atoms, 1,539 k-points): 37 s on 4 vCPUs (Intel Xeon).", "r²SCAN single point (9 atoms, 735 k-points): 31 s on 4 vCPUs (AMD EPYC).", "Together these used 8.3 vCPU-minutes."]}}